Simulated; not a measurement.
{"formula": "C6H6", "space_group": "Pbca", "property": "band gap", "method": {"name": "HSE06, without phonons or spin–orbit coupling, but for the values that name the coupling", "program": "dft", "known_error": "In our tests on crystals of molecules or rare-gas atoms, HSE06's gap was 2 to 4.6 eV narrower than our G₀W₀'s and 3.8 narrower than one measured band gap, though 0.3 above one edge of absorption."}, "notes": ["Coordinates of k are in the reciprocal axes of the conventional cell."], "caution": "The crystal's structure or ground state is in some doubt; see the notes after the results.", "structure": {"cell": {"a": 6.575, "b": 7.322, "c": 9.195}, "sites": [["C", "8c", 0.0082, 0.0619, 0.1431], ["C", "8c", 0.1258, 0.6425, 0.455], ["C", "8c", 0.1341, 0.58, 0.5978], ["H", "8c", 0.015, 0.1094, 0.2547], ["H", "8c", 0.2233, 0.7544, 0.4215], ["H", "8c", 0.2398, 0.6418, 0.6737]], "relaxed_in": "r²SCAN+rVV10", "starting_structure": "a measured one from the Crystallography Open Database"}, "values": {"band_gap_eV": 5.37, "gap_type": "indirect", "valence_top_at": "Γ", "conduction_bottom_at": "zone-boundary point k = (0.5, 0.5, 0.5)", "least_direct_gap_eV": 5.51, "least_direct_gap_at": "Γ", "band_gap_with_spin_orbit_eV": 5.37}, "measured": ["Measured: band gap 7.6 eV (lower end of the quoted range of measured gaps).", "Measured: band gap 8.0 eV (upper end of the quoted range of measured gaps).", "Measured: optical gap 4.7 eV (lowest singlet exciton)."], "ground_state": {"method": "r²SCAN+rVV10", "program": "dft", "energy_above_hull_meV_per_atom": 139, "band_gap_eV": 4.61, "magnetic_order": "none"}, "notes_on_the_results": {"notes": ["Spin–orbit coupling doesn't change the gap in r²SCAN on this structure, and so is taken not to change HSE06's.", "The remaining notes are on the crystal's structure and ground state.", "Its volume ends 10% smaller than in the measured structure from which it began. The calculation leaves out thermal and zero-point expansion.", "Another structure of this formula, one from the Materials Project in space group P-3m1, whose strongest bonds, judged by their lengths, form layers, lies 100 meV per atom below the crystal."]}, "run_times": {"this_property": ["HSE06 single point with band energies (48 atoms, 18 k-points, bands at 7 k-points): 21 s on 16 vCPUs (AMD EPYC).", "r²SCAN single point (48 atoms, 24 k-points): 11 s on 4 vCPUs (Intel Xeon).", "r²SCAN single point (48 atoms, 96 k-points): 7 s on 16 vCPUs (AMD EPYC).", "r²SCAN single point with band energies, 2 runs (48 atoms, 24 k-points): 6 s (bands at 15 k-points) and 10 s (bands at 58 k-points) on 16 vCPUs (AMD EPYC).", "r²SCAN+SOC single point with band energies (48 atoms, 24 k-points, with a search for the band edges over many further k-points): 16 s on 16 vCPUs (AMD EPYC).", "Together these used 17 vCPU-minutes.", "Of these, the runs added for a study of the band edges with spin–orbit coupling (methods run: r²SCAN, r²SCAN+SOC) used 11 vCPU-minutes.", "A calculation may also rest on runs that weren't added for it."]}}